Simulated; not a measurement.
{"formula": "Cu2CdSiSe4", "space_group": "I-42m", "property": "lattice thermal conductivity", "of": {"temperature_K": 600}, "method": {"name": "the phonons' Boltzmann equation with three-phonon, four-phonon and isotope scattering, and wave-like tunnelling between branches, on forces from r²SCAN", "program": "The DFT code, phono3py 4.13 and FourPhonon 1.3, with our own scripts for the force constants", "known_error": "In our tests near 300 K, some in PBEsol, crystals that were too anharmonic for this method or had imaginary modes came out at 0.3 to 4 times the measured value."}, "notes": ["The crystal is taken as perfectly ordered, and any mixing of its elements on one kind of site, as in a solid solution, would usually lower the conductivity, and greatly if their masses differ widely.", "Wavevectors q are in the reciprocal axes of the conventional cell.", "The remaining notes are on the crystal's structure and ground state.", "r²SCAN puts Cu's and Ag's filled d levels too high, so such a compound's gap is typically 0.6 to 1.1 eV too narrow, and can close."], "caution": "Some of these results are doubtful; see the notes after them.", "structure": {"cell": {"a": 5.733, "c": 10.897}, "sites": [["Cu", "4d", 0, 0.5, 0.25], ["Cd", "2a", 0, 0, 0], ["Si", "2b", 0, 0, 0.5], ["Se", "8i", 0.2229, 0.2229, 0.3687]], "relaxed_in": "r²SCAN", "starting_structure": "a calculated one from the Alexandria database"}, "values": {"conductivity_W_per_m_K": null}, "ground_state": {"method": "r²SCAN", "program": "dft", "energy_above_hull_meV_per_atom": 0, "magnetic_order": "none"}, "notes_on_the_results": {"notes": ["The conductivity isn't settled, since in displacements as large as thermal motion's at 600 K the cubic forces are 30.0% of the harmonic ones, and we trust force constants of the lattice at rest only up to 30%. The fitted force constants give no imaginary phonon.", "Its phonons' widths are on average 8.6% of their frequencies, where we trust this perturbation theory only up to 8%. The solution itself came to 1.52 W/(m K), as a mean over directions. That and the figures below may be far off, and count as no values. In our tests, crystals that were too anharmonic mostly came out at 0.4 to 0.9 times their measured conductivities, but CuI at 4 times. The force constants were fitted to the forces in 140 randomly displaced supercells, with Born charges found by perturbation theory with r²SCAN.", "By direction, the solution came to 1.59 W/(m K) in the plane of a and b, and 1.38 along c.", "The heat capacity is 1.82 MJ/(m³ K). In displacements as large as classical thermal motion's, the cubic forces are 30% of the harmonic ones. The strongest bonds set that figure, which says little of a loosely held atom. Over all the modes, most of which carry little heat, the phonons' widths are on average 8.6% of their frequencies. Four-phonon collisions make 28% of the scattering of those that carry the heat.", "Half of the heat is carried by phonons below 25 cm⁻¹, and nine tenths below 58, in a spectrum that reaches 420 and whose widest gap runs from 218 to 375. Half is carried by free paths of over 55 nm, in modes that hold 0.29% of the heat capacity. Half is carried by phonons that are faster than 2.1 km/s, and half by those that live longer than 20 ps. These medians follow whichever modes still carry the heat, so more scattering can raise them.", "By frequency, 28% of the heat is carried below 20 cm⁻¹, and from there, in steps of 10 cm⁻¹, the shares are 30, 19, 8, 4, 3 and 2%, with 5% above 80. By branch, counted from the lowest at each wavevector, the first 6 carry 37, 29, 20, 2, 3 and 4%, and the other 18 together 5%.", "These are the 8 modes with the largest shares of the heat on this mesh of 1,210 wavevectors, each with its number of equivalent wavevectors, its frequency, speed and lifetime, and their joint share: branch 3 at q = (1/11, 0, 0), ×4, 22 cm⁻¹, 4.1 km/s, 42 ps, 6.8%; branch 1 at q = (1/11, 0, 0), ×4, 13 cm⁻¹, 2.4 km/s, 110 ps, 5.9%; branch 2 at q = (1/11, 0, 0), ×4, 13 cm⁻¹, 2.5 km/s, 93 ps, 5.4%; branch 1 at q = (1/11, 0, 1/5), ×8, 14 cm⁻¹, 1.7 km/s, 97 ps, 4.9%; branch 3 at q = (0, 0, 1/5), ×2, 24 cm⁻¹, 3.8 km/s, 48 ps, 4.0%; branch 2 at q = (1/11, 0, 1/5), ×8, 21 cm⁻¹, 2.5 km/s, 28 ps, 3.1%; branch 3 at q = (1/11, 0, 1/5), ×8, 35 cm⁻¹, 4.0 km/s, 10 ps, 3.0%; branch 3 at q = (1/11, 1/11, 0), ×4, 33 cm⁻¹, 4.2 km/s, 20 ps, 3.0%. The modes nearest Γ also stand for the longer waves that the mesh misses, so their shares, and those of the lowest frequencies, depend on the mesh. The four-phonon rates are sampled at random, so the lifetime and share of a mode that is scattered mostly that way can be far off.", "It would be 40% higher without four-phonon scattering, the same with one isotope of each element, and the same by relaxation times, which treat every collision as resisting the flow. Tunnelling between modes gives 11% of it, or 0.17 W/(m K), which is left out of the shares of the heat above. Our own correction for the longest sound waves, which phono3py's mesh samples poorly, gives 17% of the conductivity. In grains of 100 nm, whose walls scatter every phonon, it is 0.98 W/(m K), or 64% as much. Of the heat in those grains, tunnelling aside, half is carried below 34 cm⁻¹ and nine tenths below 75, and the lowest three branches carry 78%. With the bulk crystal's tunnelling, the conductivity within such a grain is 1.05 W/(m K) along a, 1.05 along b and 0.84 along c. Tunnelling isn't calculated again for the mean values without four-phonon scattering, with one isotope of each element and in grains, but is held at 0.17 W/(m K).", "By the fitted force constants, the lowest optical mode at Γ is 47 cm⁻¹, moving the atoms mostly perpendicular to c, with 37% of its kinetic energy on Cd, 35% on Se and 28% on Cu; and the lowest mode of the waves that double the cell, at q = (1/2, 1/2, 0), is 43 cm⁻¹, moving the atoms mostly perpendicular to c, with 54% of its kinetic energy on Cu and 46% on Se.", "At 600 K its phonons are strongly damped. Heat then also shifts their frequencies, which is left out, and can change the value by a third or more.", "A separate calculation of its harmonic spectrum, by frozen waves, found no imaginary mode at its own wavevectors."]}, "run_times": {"this_property": ["Drawing of randomly displaced supercells: 1 s on 4 vCPUs (AMD EPYC).", "r²SCAN single point, 54 runs: from 11 s (40 atoms, 9 k-points) to 43 s (40 atoms, 12 k-points) on 16 vCPUs, summing to 16 min.", "r²SCAN single point, 90 runs: from 16 s (24 atoms, 9 k-points) to 45 s (32 atoms, 12 k-points) on 4 vCPUs (AMD EPYC), summing to 48 min.", "r²SCAN DFPT permittivity and Born charges with their ground state (8 atoms, 200 k-points, further k-points of its own for the field's response): 35 s on 16 vCPUs (AMD EPYC).", "phono3py and FourPhonon, phonon Boltzmann transport with three-phonon scattering and randomly sampled four-phonon processes, after a fit of force constants to given forces (8 atoms, 1,210 three-phonon q-points): 2.2 min on 16 vCPUs (Intel Xeon).", "Together these used 8.3 vCPU-hours."]}}